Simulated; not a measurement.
{"title": "Selective deposition: MoO₂Cl₂ [dichlorodioxomolybdenum] on a layer of the inhibitor AcOH [acetic acid] on bare Mo(110)", "layer": {"each_molecule_binds_by": "AcOH → C₂H₃O* + O* + ½ H₂", "molecules_in_the_full_cell": 6, "molecules_per_nm2": 3.9, "note": "The layer is taken as given here, whether or not it would form and last at a process's temperature."}, "notation": "A star marks what is bound to the surface, and an inhibitor's group is written as its formula in square brackets.", "series": [{"series": "Selective deposition: MoO₂Cl₂ [dichlorodioxomolybdenum] on a layer of AcOH [acetic acid] on each surface", "what_changes": "the surface"}, {"series": "Selective deposition: each precursor on a layer of AcOH [acetic acid] on bare Mo(110)", "what_changes": "the precursor"}, {"series": "Selective deposition: MoO₂Cl₂ [dichlorodioxomolybdenum] on a layer of each inhibitor on bare Mo(110)", "what_changes": "the inhibitor"}], "method": {"slab": "The slab was cut from the bulk crystal, with 4 atomic layers. The lowest 2 are held at the bulk's places. Its pattern was then repeated in a wider cell. Learned potentials proposed the layer's packing. For this record DFT relaxed all but the 44 held atoms of the slab's 130 (Mo₈₈C₁₂H₁₈O₁₂), in a periodic cell of 12.96 by 13.34 Å at 117° (1.54 nm²) that is 25 Å high. Those atoms and that height are the full layer's.", "dft": "Plane-wave PAW DFT, with a cutoff of 540 eV (around which the plane waves fade out), a 2×2 mesh of k-points shifted from Γ by 0.5 and 0.5 of a step, Gaussian smearing of 0.2 eV and a dipole correction. Each gas is one molecule in a box, at the same cutoff. Structures were converged on r²SCAN+rVV10's own forces, to 0.05 eV/Å, or at worst 0.1, unless a doubt says otherwise, by our optimiser, in which a learned potential only chooses the next point. Each energy is then a single point with a search for lower electronic states, magnetic ones included. The values in optB88-vdW and rev-vdW-DF2 are such single points on r²SCAN+rVV10's structures, and not those methods' own minima or saddles.", "search": "The structures were proposed by the potential PET-MAD (PET-MAD-S 1.6, learned from r²SCAN without spin), with D3(BJ) added. For binding, the whole precursor was dropped on the layer from up to 32 starts, and the lowest were briefly annealed with the layer. A reaction's own start counts as bound too, unless the potential's way in to it has a hump that would hinder it. A lower start behind such a hump is noted, or listed as a reaction if it binds by over 1.8 eV. Each search's energies count from the lowest, in DFT, of a few forms of the layer alone, among them any lower one that it had itself made. These reactions were searched, unless a note says otherwise: the sort that is fastest on the clean face and up to two others, at the roomiest places that the layer leaves, and the likeliest of a few sorts of attack on the inhibitor. For each, the precursor was lowered into the layer from up to 32 starts, held with its bonds half made, and annealed. The lowest structures were climbed to saddles, or scanned along those bonds. Where the top was low, the precursor was also drawn back out by stages, to look for a higher point on its way in. DFT then converged the best path's top and its products, but didn't follow the path between them. A saddle has a negative curvature in DFT along the reacting bonds, and may have soft unstable motions besides. Where none was reached, the top is a structure that springs held, without the springs' energy, which can lie above or below the true saddle. Where the way in has a top too, the values are for the one whose free energy at 500 K is estimated to be higher, and each rate takes whichever is higher by its own method and temperature. A second learned potential also annealed some of the best structures, and its structure is used where DFT found that clearly lower. A lower pose or path, or another reaction altogether, may exist.", "warnings": "The optimiser's points go through the program's interface for dynamics, which can warn of a trajectory's energy whenever the search jumps to an unrelated structure. A real change of electronic state at a given structure shows against its single point, and is then listed as a doubt.", "states": "All of these are r²SCAN+rVV10's, unless a key names another method. An atom's number is its place in the cell, and a bonded neighbour is any atom within about 1.3 times the sum of the covalent radii, which at a saddle can be a mere contact. Energies count from the surface before the step, with any arriving gas far away. Atoms' moments are Hirshfeld's. The dipole is the whole cell's, and is positive where its positive end is on top. The room above a site is the mean distance to the inhibitors' nearest heavy atom from points 1.5, 3 and 4.5 Å above it, each counted up to 6 Å. Positions are those of the precursor and the atoms that hold it, with the vacuum along +z.", "rates": "Rates are by transition-state theory, from each named method's energies on r²SCAN+rVV10's structures, with a value for each temperature. The spread is the range of the methods' logarithms. rev-vdW-DF2 and optB88-vdW are close kin, so their agreement shows little. Gases are ideal, with their translation, rigid rotation, symmetry number and spin. Vibrations from the clean face are r²SCAN+rVV10's harmonic ones for the same sort of state without the inhibitor, so they leave out any entropy that crowding takes. Estimated vibrations come from a rule of ours, which turns a gas's rigid motions into soft vibrations and is fitted to calculated ones, so their prefactors are only typical ones. On 919 calculated states, most of them outside that fit, it misses the free energy's thermal part by 12% on average (about 13-fold in a rate at 280 °C), and by far more with bulky ligands, so it's shifted to match a like calculated state where there is one. Every site is taken to cover 0.2 nm², to match the calculated one, to ignore its neighbours and to trap each molecule that strikes it while it's empty. Desorption follows from that by detailed balance. “At once” marks a constant over kT/h, about 10¹³ s⁻¹, where this theory fails and no spread is given. A reaction's rate is how fast an unreacted site is converted for good, if that were its only reaction. A product can fall back until its by-product leaves, or until a further step uses it up, which is assumed to take a second. Only the time that a site spends unreacted is counted, so a rate can exceed that step's. A reaction with no barrier, whose product lies below the bound molecule, is taken straight from the gas, with no wait as that molecule, so its rate is an upper limit. The rate includes the wait for a molecule, so it can't exceed the collisions, and methods that all reach that limit may still differ on the barrier. Tunnelling, other conformers and a weakly bound molecule's free gliding are left out, so the spread isn't the whole error. These are single steps on an ideal face, and not rates of growth."}, "known_errors": ["This method's transition states missed our check against measurements: r²SCAN+rVV10 put 18 of 19, mostly of small molecules on silicon and metals, lower against the gas than experiments do, and was off by 0.38 eV on average (76% of their mean size, or 3.7 decades in a rate at 250 °C), and rev-vdW-DF2 by 0.30 eV (59%). A second check judged r²SCAN+rVV10's mean errors by pass marks that we fixed beforehand. Its measurements are mostly of small molecules, and its desorptions mostly of weakly bound ones, near 200 K. The 55 free-energy barriers to desorption from metals were 22% off, mostly too high, which passes, but is no better than guessing one value for all (rev-vdW-DF2 was 30% off, mostly too low, and misses). Without Au and Ag r²SCAN+rVV10's error is 32%, which would miss. The 31 on bare oxides and graphite were 18% off, which passes (rev-vdW-DF2 was 29% off, and misses). The 20 prefactors of desorption were 1.5 decades off, mostly too high, which only just passes, but is no better than guessing one value for all. The 16 free-energy barriers to a first reaction on metals were 26% off, mostly too low, which misses (rev-vdW-DF2 was 26% off, mostly too low, and misses). The 14 free-energy barriers to a layer's decomposition on metals were 51% off, mostly too high, which misses, and is no better than guessing one value for all (rev-vdW-DF2 was 50% off, and misses). The worst was four times too high, in a perfect layer that left its fragments no free site, and 3 more layers gave no value. The 10 chances that a precursor reacts at a collision were 4.2 decades off, too high in 8, which misses, and is no better than guessing one value for all (rev-vdW-DF2 was 4.0 decades off, too high in 8, and misses). About half of those references are our estimates from the dose that saturates a face, whereas the calculation is for its best site. The 12 chances that H₂ or CH₄ reacts at a collision with a metal were 1.6 decades off, too high in 12, which passes (rev-vdW-DF2 was 1.0 decades off, too high in 10, and passes). The 43 full layers' densities were 27% off, which misses. On metals the outcome was right for 42 of 43 molecules that react on heating, and 18 of 27 that leave whole, which misses. Another 5 of its slowest cases hadn't ended. No rate was checked for a precursor of Mo, Ru or Hf, on a native oxide, or for any precursor on a layer.", "The layer is one packing in a small periodic cell, on an ideal slab, and a missing molecule repeats in every cell. A real layer has a range of gaps, and boundaries and dirt, and can spread aside to make room. A co-reactant can also change it, as by hydrolysing a silane's remaining ligands. So these numbers don't say whether a real film grows. No barrier in a layer has been checked against a measurement.", "Forty cases on layers were searched again, from another seed and with twice the effort. In r²SCAN+rVV10, 76 bound states moved by 0.06 eV on average (5% of the binding), and three were lower by 0.2 to 0.9 eV. 126 reactions' tops moved by 0.15 eV (13% of their mean distance from the gas's level): 12 were lower by 0.2 to 1.3 eV, and 14 higher by 0.2 to 1.0. So the fastest rate at 250 °C moved over a hundredfold on 17 of 75 faces. Both searches share their potentials and their rules for sites, and can miss the same path.", "Outside the rates, energies are electronic ones, extrapolated to no smearing, with no zero-point, thermal or entropy terms and no spin–orbit coupling. They hold for this slab and coverage, and the slab's size wasn't varied for this case.", "These are calculated steps on ideal slabs, and no forecast of whether or where a film grows, even where the methods agree. A rule that we built on such steps called 22 of 50 published cases of selective deposition rightly (44%), where always saying “no selectivity” gets 25."], "on_the_full_layer": {"the_layer_alone": {"room_above_the_roomiest_site_Å": 2.6, "work_function_eV": 3.94, "dipole_e_Å": 0.75}, "binding": {"value": {"quantity": "adsorption energy of the whole precursor, which is negative where it binds", "eV": {"r²SCAN+rVV10": -2.13, "optB88-vdW": -1.89, "rev-vdW-DF2": -1.71}, "agreement": "The slab's 3 methods with dispersion agree on the sign, and span 0.42 eV, or 20% of r²SCAN+rVV10's value."}, "held_by": "bonding of its Mo to the face's Mo, bonding of its O to the face's Mo and bonding of its Mo to an inhibitor's O", "shortest_distances_Å": {"its O to the face's Mo": 2.07, "its Mo to the face's Mo": 2.7}, "height_of_its_Mo_above_the_undisturbed_layer's_highest_heavy_atom_Å": -0.4, "bader_charge_of_the_bound_molecule_e": -0.82}, "reactions": [{"sort": "scission of its Mo–Cl bond", "equation": "MoO₂Cl₂ → MoO₂Cl* + Cl*", "outcome": "The learned potential found no barrier to the change of bonds, and DFT didn't test that.", "doubts": ["Some of these results are doubtful; see the notes after them."], "values": [{"quantity": "reaction energy with all the products on the surface, from the layer and the gas apart", "eV": {"r²SCAN+rVV10": -1.71, "optB88-vdW": -1.56, "rev-vdW-DF2": -1.38}, "agreement": "The slab's 3 methods with dispersion agree on the sign, and span 0.33 eV, or 19% of r²SCAN+rVV10's value."}], "states": [{"state": "the products on the surface", "energy_eV": -1.71, "lengths_Å": {"Mo131–Cl134": 3.58, "Cl134–Mo84": 2.55}, "height_of_its_Mo_above_the_undisturbed_layer's_highest_heavy_atom_Å": 0.2, "bonded_neighbours_Å": {"Mo84": "O102 2.06, O119 2.18, Cl134 2.55, 10 Mo at 2.71 to 3.23", "Mo131": "O133 1.68, O132 1.68, O116 1.95, Cl135 2.29", "Cl134": "Mo75 2.46, Mo67 2.53, Mo84 2.55"}, "bader_charges_e": {"Mo84": 0.64, "Mo131": 2.54, "Cl134": -0.59}, "work_function_eV": 4.44, "dipole_e_Å": 0.32}], "notes_on_the_results": {"doubts": ["Its product is a lower form that another search met, perhaps at another place, and no path to that form was searched."]}}, {"sort": "scission of its Mo–O bond", "equation": "MoO₂Cl₂ → MoOCl₂* + O*", "outcome": "DFT converged a saddle, which in the learned potential leads from the whole precursor to the products. On the way in between the inhibitors, the potential found no hump that lay above both its own top of the reaction and a level 1.1 eV under the gas.", "doubts": ["Some of these results are doubtful; see the notes after them."], "values": [{"quantity": "energy of the saddle, from the layer and the gas apart", "eV": {"r²SCAN+rVV10": -2.05, "optB88-vdW": -1.82, "rev-vdW-DF2": -1.59}, "agreement": "The slab's 3 methods with dispersion agree on the sign, and span 0.46 eV, or 22% of r²SCAN+rVV10's value."}, {"quantity": "barrier, from the bound precursor to the saddle", "eV": {"r²SCAN+rVV10": 0.09, "optB88-vdW": 0.07, "rev-vdW-DF2": 0.11}, "agreement": "The slab's 3 methods with dispersion span 0.04 eV, about a value near zero."}, {"quantity": "that top less the same reaction's on the clean face, each from its own reactants apart, in its own cell and at its own best site, which needn't be the same one", "eV": {"r²SCAN+rVV10": 3.11, "optB88-vdW": 2.81, "rev-vdW-DF2": 3.05}, "agreement": "The slab's 3 methods with dispersion agree on the sign, and span 0.30 eV, or 10% of r²SCAN+rVV10's value."}, {"quantity": "reaction energy with all the products on the surface, from the layer and the gas apart", "eV": {"r²SCAN+rVV10": -2.68, "optB88-vdW": -2.37, "rev-vdW-DF2": -2.15}, "agreement": "The slab's 3 methods with dispersion agree on the sign, and span 0.53 eV, or 20% of r²SCAN+rVV10's value."}], "states": [{"state": "the reaction's top", "energy_eV": -2.05, "lengths_Å": {"Mo131–O132": 3.12, "O132–Mo67": 2.09}, "height_of_its_Mo_above_the_undisturbed_layer's_highest_heavy_atom_Å": 0.0, "bonded_neighbours_Å": {"Mo67": "O132 2.09, O116 2.17, O98 2.20, 11 Mo at 2.72 to 3.20", "Mo131": "O133 1.66, O116 1.99, O98 2.40, Cl134 2.27, Cl135 2.30, Mo67 3.14", "O132": "Mo75 2.01, Mo84 2.05, Mo67 2.09"}, "bader_charges_e": {"Mo67": 0.69, "Mo131": 2.21, "O132": -1.11}, "moments_muB": {"cell": 1.05, "Mo67": 0.0, "Mo131": 0.81, "O132": 0.0}, "work_function_eV": 4.67, "dipole_e_Å": 0.13}, {"state": "the products on the surface", "energy_eV": -2.68, "lengths_Å": {"Mo131–O132": 4.36, "O132–Mo67": 2.05}, "height_of_its_Mo_above_the_undisturbed_layer's_highest_heavy_atom_Å": -0.1, "bonded_neighbours_Å": {"Mo67": "O132 2.05, O116 2.10, O98 2.19, 10 Mo at 2.71 to 3.20", "Mo131": "O133 1.65, O116 2.10, O95 2.11, O98 2.41, Cl135 2.31, Cl134 2.31, Mo69 3.20", "O132": "Mo75 2.01, Mo84 2.04, Mo67 2.05"}, "bader_charges_e": {"Mo67": 0.82, "Mo131": 2.33, "O132": -1.08}, "moments_muB": {"cell": 0.84, "Mo67": -0.02, "Mo131": 0.75, "O132": 0.0}, "work_function_eV": 4.79, "dipole_e_Å": 0.02}], "positions_Å": {"the reaction's top": "Mo67 6.09 6.46 12.79; Mo75 5.67 3.78 12.60; Mo84 8.40 4.32 12.76; O98 6.75 7.84 14.38; O116 4.42 7.16 13.97; Mo131 5.15 6.72 15.77; O132 6.78 4.84 13.90; O133 3.88 5.79 16.30; Cl134 4.80 8.70 16.84; Cl135 6.98 5.90 16.89"}, "notes_on_the_results": {"doubts": ["The single point of the reaction's top lies 0.25 eV below the run that made its structure, so the two are probably in different electronic states."]}}, {"sort": "an attack at the O that anchors the inhibitor, with a ligand going to the face's Mo", "equation": "[O]* + MoO₂Cl₂ → Cl* + [O]MoO₂Cl*", "outcome": "DFT converged a saddle. On the way in between the inhibitors, the potential found no hump that lay above both its own top of the reaction and a level 1.1 eV under the gas.", "doubts": ["What leaves is a radical, with one unpaired electron.", "Some of these results are doubtful; see the notes after them."], "values": [{"quantity": "energy of the saddle, from the layer and the gas apart", "eV": {"r²SCAN+rVV10": -0.8, "optB88-vdW": -0.61, "rev-vdW-DF2": -0.43}, "agreement": "The slab's 3 methods with dispersion agree on the sign, and span 0.37 eV, or 46% of r²SCAN+rVV10's value."}, {"quantity": "barrier, from the bound precursor to the saddle", "eV": {"r²SCAN+rVV10": 1.34, "optB88-vdW": 1.28, "rev-vdW-DF2": 1.28}, "agreement": "The slab's 3 methods with dispersion span 0.06 eV, or 4% of r²SCAN+rVV10's value."}, {"quantity": "reaction energy with all the products on the surface, from the layer and the gas apart", "eV": {"r²SCAN+rVV10": -1.59, "optB88-vdW": -1.45, "rev-vdW-DF2": -1.24}, "agreement": "The slab's 3 methods with dispersion agree on the sign, and span 0.35 eV, or 22% of r²SCAN+rVV10's value."}, {"quantity": "reaction energy with its last product in the gas, from the layer and the gas apart", "eV": {"r²SCAN+rVV10": 3.0, "optB88-vdW": 2.96, "rev-vdW-DF2": 3.0}, "agreement": "The slab's 3 methods with dispersion agree on the sign, and span 0.04 eV, or 1% of r²SCAN+rVV10's value."}], "states": [{"state": "the reaction's top", "energy_eV": -0.8, "lengths_Å": {"Mo131–O116": 2.11, "Mo131–Cl134": 2.57, "Cl134–Mo74": 3.48}, "height_of_its_Mo_above_the_undisturbed_layer's_highest_heavy_atom_Å": -0.2, "bonded_neighbours_Å": {"Mo74": "O109 2.01, O123 2.09, 10 Mo at 2.59 to 3.16", "O116": "Mo70 2.02, Mo67 2.09, Mo131 2.11, Mo69 2.20", "Mo131": "O133 1.68, O132 1.72, O116 2.11, O123 2.27, Cl135 2.31, Cl134 2.57, Mo70 3.21, Mo69 3.41", "Cl134": "Mo131 2.57, Mo80 2.62, Mo70 2.86"}, "bader_charges_e": {"Mo74": 0.64, "O116": -1.18, "Mo131": 2.55, "Cl134": -0.61}, "work_function_eV": 4.51, "dipole_e_Å": 0.27}, {"state": "the products on the surface", "energy_eV": -1.59, "lengths_Å": {"Mo131–O116": 2.11, "Mo131–Cl134": 3.8, "Cl134–Mo74": 3.43}, "height_of_its_Mo_above_the_undisturbed_layer's_highest_heavy_atom_Å": -0.1, "bonded_neighbours_Å": {"Mo74": "O109 2.02, O123 2.12, 10 Mo at 2.60 to 3.16", "O116": "Mo70 2.03, Mo131 2.11, Mo69 2.15, Mo67 2.17", "Mo131": "O133 1.69, O132 1.69, O123 2.09, O116 2.11, Cl135 2.32, Mo70 3.17", "Cl134": "Mo80 2.45, Mo85 2.54"}, "bader_charges_e": {"Mo74": 0.62, "O116": -1.18, "Mo131": 2.56, "Cl134": -0.56}, "work_function_eV": 4.65, "dipole_e_Å": 0.15}, {"state": "the surface without what leaves", "energy_eV": 3.0, "lengths_Å": {"Cl134–Mo74": 4.51}, "bonded_neighbours_Å": {"Mo74": "O123 2.00, O109 2.01, 10 Mo at 2.61 to 3.17", "Cl134": "Mo70 2.45, Mo67 2.58, Mo69 2.83"}, "bader_charges_e": {"Mo74": 0.69, "Cl134": -0.59}, "work_function_eV": 3.95, "dipole_e_Å": 0.74}], "notes_on_the_results": {"doubts": ["Its saddle wasn't followed down to the reactants and the products.", "The surface without what leaves was built afresh from the undisturbed layer, which gave a lower form than the search's own. No path to that form was searched."]}}, {"sort": "the reaction of a pose as DFT relaxed it", "equation": "MoO₂Cl₂ → its products* (Mo–Cl parted)", "outcome": "A pose that the learned potential had reached from the gas, with springs keeping the precursor whole, reacted as DFT relaxed it. No barrier before that pose was searched for.", "values": [{"quantity": "reaction energy with all the products on the surface, from the layer and the gas apart", "eV": {"r²SCAN+rVV10": -1.71, "optB88-vdW": -1.56, "rev-vdW-DF2": -1.38}, "agreement": "The slab's 3 methods with dispersion agree on the sign, and span 0.33 eV, or 19% of r²SCAN+rVV10's value."}], "states": [{"state": "the products on the surface", "energy_eV": -1.71, "height_of_its_Mo_above_the_undisturbed_layer's_highest_heavy_atom_Å": 0.2, "bonded_neighbours_Å": {"Mo131": "O133 1.68, O132 1.68, O116 1.95, Cl135 2.29"}, "bader_charges_e": {"Mo131": 2.54}, "work_function_eV": 4.44, "dipole_e_Å": 0.32}]}], "rates": {"celsius": [250, 400, 550], "gas_pressure_Pa": 10, "log10_collisions_with_a_site_per_second": [4.2, 4.2, 4.1], "the_whole_molecule": {"vibrations": "estimated", "entropy_of_adsorption_J_per_mol_K_at_400_C_and_1_bar": -196, "desorption": {"log10_prefactor_per_second_at_400_C": 18.2, "arrhenius_activation_energy_eV_at_400_C": {"r²SCAN+rVV10": 2.02, "rev-vdW-DF2": 1.59, "optB88-vdW": 1.78}, "log10_rate_constant_per_second": {"r²SCAN+rVV10": [-1.3, 3.0, 5.8], "rev-vdW-DF2": [2.8, 6.3, 8.4], "optB88-vdW": [1.0, 4.9, 7.3], "spread": [4.1, 3.3, 2.6]}}, "log10_share_of_sites_taken_if_it_did_not_react": {"r²SCAN+rVV10": [0.0, 0.0, -1.7], "rev-vdW-DF2": [0.0, -2.1, -4.3], "optB88-vdW": [0.0, -0.8, -3.1], "spread": [0.0, 2.1, 2.6]}}, "reactions": [{"equation": "MoO₂Cl₂ → MoO₂Cl* + Cl*", "note": "No barrier was found on the path to its product. By r²SCAN+rVV10 at 250 °C its product mostly falls back, so its rate rests on the assumed further step, and would be higher if that is quicker.", "vibrations": "from the clean face and estimated", "log10_rate_per_site_per_second_if_it_were_the_only_reaction": {"r²SCAN+rVV10": [-4.0, -3.2, -4.2], "rev-vdW-DF2": [-3.1, -4.5, -6.3], "optB88-vdW": [-3.2, -3.2, -5.2], "spread": [0.9, 1.3, 2.1]}}, {"equation": "MoO₂Cl₂ → MoOCl₂* + O*", "note": "By r²SCAN+rVV10 at 550 °C its product mostly falls back, so its rate rests on the assumed further step, and would be higher if that is quicker.", "vibrations": "estimated", "over_its_transition_state_from_the_bound_molecule": {"log10_prefactor_per_second_at_400_C": 13.2, "arrhenius_activation_energy_eV_at_400_C": {"r²SCAN+rVV10": 0.14, "rev-vdW-DF2": 0.17, "optB88-vdW": 0.13}, "log10_rate_constant_per_second": {"r²SCAN+rVV10": [11.8, 12.1, 12.3], "rev-vdW-DF2": [11.6, 11.9, 12.2], "optB88-vdW": [12.0, 12.3, 12.5], "spread": [0.4, 0.4, 0.3]}}, "log10_reverse_rate_constant_per_second": {"r²SCAN+rVV10": [6.5, 8.0, 9.0], "rev-vdW-DF2": [7.3, 8.6, 9.5], "optB88-vdW": [7.4, 8.7, 9.5], "spread": [0.9, 0.7, 0.5]}, "log10_rate_of_first_reaching_its_product_per_site_per_second": {"r²SCAN+rVV10": [4.2, 4.2, 4.1], "rev-vdW-DF2": [4.2, 4.2, 4.1], "optB88-vdW": [4.2, 4.2, 4.1], "spread": [0.0, 0.0, 0.0]}, "log10_rate_per_site_per_second_if_it_were_the_only_reaction": {"r²SCAN+rVV10": [4.2, 3.8, 1.7], "rev-vdW-DF2": [3.9, 1.2, -1.6], "optB88-vdW": [4.1, 2.8, -0.2], "spread": [0.3, 2.6, 3.3]}}, {"equation": "[O]* + MoO₂Cl₂ → Cl* + [O]MoO₂Cl*, where the inhibitor's group is in square brackets", "note": "By r²SCAN+rVV10 at 250 °C its product mostly falls back, so its rate rests on the assumed further step, and would be higher if that is quicker.", "vibrations": "estimated", "over_its_transition_state_from_the_bound_molecule": {"log10_prefactor_per_second_at_400_C": 13.2, "log10_rate_constant_per_second": {"r²SCAN+rVV10": [-0.2, 2.8, 4.7], "rev-vdW-DF2": [0.4, 3.2, 5.0], "optB88-vdW": [0.4, 3.2, 5.1], "spread": [0.6, 0.4, 0.4]}}, "log10_rate_per_site_per_second_if_it_were_the_only_reaction": {"r²SCAN+rVV10": [-5.3, -4.1, -5.0], "rev-vdW-DF2": [-4.5, -5.6, -7.1], "optB88-vdW": [-4.3, -4.1, -5.9], "spread": [1.0, 1.5, 2.1]}}, {"equation": "MoO₂Cl₂ → its products* (Mo–Cl parted)", "note": "No barrier was found on the path to its product. By r²SCAN+rVV10 at 250 °C its product mostly falls back, so its rate rests on the assumed further step, and would be higher if that is quicker.", "vibrations": "estimated", "log10_rate_per_site_per_second_if_it_were_the_only_reaction": {"r²SCAN+rVV10": [-4.0, -3.2, -4.2], "rev-vdW-DF2": [-3.1, -4.5, -6.3], "optB88-vdW": [-3.2, -3.2, -5.2], "spread": [0.9, 1.3, 2.1]}}]}}, "on_the_layer_with_one_molecule_missing": {"the_layer_alone": {"room_above_the_roomiest_site_Å": 2.7, "work_function_eV": 4.01, "dipole_e_Å": 0.69}, "binding": {"value": {"quantity": "adsorption energy of the whole precursor, which is negative where it binds", "eV": {"r²SCAN+rVV10": -2.67, "optB88-vdW": -2.3, "rev-vdW-DF2": -2.25}, "agreement": "The slab's 3 methods with dispersion agree on the sign, and span 0.42 eV, or 16% of r²SCAN+rVV10's value."}, "held_by": "bonding of its Mo to the face's Mo, bonding of its O to the face's Mo and bonding of its Cl to the face's Mo", "shortest_distances_Å": {"its O to the face's Mo": 2.14, "its Mo to the face's Mo": 2.8}, "height_of_its_Mo_above_the_undisturbed_layer's_highest_heavy_atom_Å": -0.6, "bader_charge_of_the_bound_molecule_e": -1.23}, "reactions": [{"sort": "scission of its Mo–Cl bond", "equation": "MoO₂Cl₂ → MoO₂Cl* + Cl*", "outcome": "DFT converged a saddle, which in the learned potential leads from the whole precursor to the products. On the way in between the inhibitors, the potential found no hump that lay above both its own top of the reaction and a level 1.1 eV under the gas.", "values": [{"quantity": "energy of the saddle, from the layer and the gas apart", "eV": {"r²SCAN+rVV10": -2.52, "optB88-vdW": -1.97, "rev-vdW-DF2": -1.82}, "agreement": "The slab's 3 methods with dispersion agree on the sign, and span 0.70 eV, or 28% of r²SCAN+rVV10's value."}, {"quantity": "barrier, from the bound precursor to the saddle", "eV": {"r²SCAN+rVV10": 0.14, "optB88-vdW": 0.33, "rev-vdW-DF2": 0.43}, "agreement": "The slab's 3 methods with dispersion span 0.29 eV, or 207% of r²SCAN+rVV10's value."}, {"quantity": "reaction energy with all the products on the surface, from the layer and the gas apart", "eV": {"r²SCAN+rVV10": -3.21, "optB88-vdW": -2.92, "rev-vdW-DF2": -2.83}, "agreement": "The slab's 3 methods with dispersion agree on the sign, and span 0.38 eV, or 12% of r²SCAN+rVV10's value."}], "states": [{"state": "the reaction's top", "energy_eV": -2.52, "lengths_Å": {"Mo124–Cl127": 3.63, "Cl127–Mo73": 2.47}, "height_of_its_Mo_above_the_undisturbed_layer's_highest_heavy_atom_Å": -0.1, "bonded_neighbours_Å": {"Mo73": "O116 2.07, Cl127 2.47, 10 Mo at 2.65 to 3.17", "Mo124": "O126 1.67, O109 2.10, O125 2.12, Cl128 2.31, Mo69 3.17", "Cl127": "Mo73 2.47, Mo72 2.54"}, "bader_charges_e": {"Mo73": 0.47, "Mo124": 1.98, "Cl127": -0.6}, "moments_muB": {"cell": 1.94, "Mo73": 0.0, "Mo124": 1.72, "Cl127": 0.01}, "work_function_eV": 4.61, "dipole_e_Å": 0.18}, {"state": "the products on the surface", "energy_eV": -3.21, "lengths_Å": {"Mo124–Cl127": 4.26, "Cl127–Mo73": 2.62}, "height_of_its_Mo_above_the_undisturbed_layer's_highest_heavy_atom_Å": -0.7, "bonded_neighbours_Å": {"Mo73": "O116 2.09, O125 2.10, Cl127 2.62, 11 Mo at 2.66 to 3.42", "Mo124": "O126 1.67, O109 1.87, O125 2.04, O116 2.49, Cl128 2.32, Mo69 2.72, Mo70 3.11, Mo73 3.42", "Cl127": "Mo78 2.45, Mo77 2.54, Mo73 2.62"}, "bader_charges_e": {"Mo73": 0.65, "Mo124": 2.19, "Cl127": -0.58}, "work_function_eV": 4.5, "dipole_e_Å": 0.28}]}, {"sort": "the reaction of a pose as DFT relaxed it", "equation": "MoO₂Cl₂ → its products* (Mo–O parted)", "outcome": "A pose that the learned potential had reached from the gas, with springs keeping the precursor whole, reacted as DFT relaxed it. No barrier before that pose was searched for.", "values": [{"quantity": "reaction energy with all the products on the surface, from the layer and the gas apart", "eV": {"r²SCAN+rVV10": -3.03, "optB88-vdW": -2.63, "rev-vdW-DF2": -2.57}, "agreement": "The slab's 3 methods with dispersion agree on the sign, and span 0.46 eV, or 15% of r²SCAN+rVV10's value."}], "states": [{"state": "the products on the surface", "energy_eV": -3.03, "height_of_its_Mo_above_the_undisturbed_layer's_highest_heavy_atom_Å": -0.7, "bonded_neighbours_Å": {"Mo124": "O126 1.67, O109 2.11, O116 2.21, Cl127 2.36, Cl128 2.44, Mo69 2.71, Mo73 2.88, Mo70 3.27"}, "bader_charges_e": {"Mo124": 1.91}, "work_function_eV": 4.68, "dipole_e_Å": 0.13}], "positions_Å": {"the products on the surface": "Mo68 4.22 11.28 12.76; Mo69 3.87 8.66 12.65; Mo73 1.14 8.14 12.77; Mo87 6.59 9.27 12.66; Mo124 2.86 7.99 15.07; O125 5.05 9.80 13.84; O126 3.24 9.39 15.89; Cl127 3.21 6.23 16.61; Cl128 0.45 8.38 15.24"}}], "not_searched": ["No further reaction was searched, since in the learned potential the precursor reacts freely with the face itself."], "rates": {"celsius": [250, 400, 550], "gas_pressure_Pa": 10, "log10_collisions_with_a_site_per_second": [4.2, 4.2, 4.1], "the_whole_molecule": {"vibrations": "estimated", "entropy_of_adsorption_J_per_mol_K_at_400_C_and_1_bar": -196, "desorption": {"log10_prefactor_per_second_at_400_C": 18.2, "arrhenius_activation_energy_eV_at_400_C": {"r²SCAN+rVV10": 2.55, "rev-vdW-DF2": 2.14, "optB88-vdW": 2.18}, "log10_rate_constant_per_second": {"r²SCAN+rVV10": [-6.5, -1.0, 2.5], "rev-vdW-DF2": [-2.5, 2.2, 5.1], "optB88-vdW": [-2.9, 1.8, 4.8], "spread": [4.0, 3.2, 2.6]}}, "log10_share_of_sites_taken_if_it_did_not_react": {"r²SCAN+rVV10": [0.0, 0.0, 0.0], "rev-vdW-DF2": [0.0, 0.0, -1.0], "optB88-vdW": [0.0, 0.0, -0.8], "spread": [0.0, 0.0, 1.0]}}, "reactions": [{"equation": "MoO₂Cl₂ → MoO₂Cl* + Cl*", "note": "By r²SCAN+rVV10 at 550 °C its product mostly falls back, so its rate rests on the assumed further step, and would be higher if that is quicker, as when its parts move apart on the metal or one of them desorbs.", "vibrations": "from the clean face and estimated", "over_its_transition_state_from_the_bound_molecule": {"log10_prefactor_per_second_at_400_C": 13.2, "log10_rate_constant_per_second": {"r²SCAN+rVV10": [11.3, 11.7, 12.0], "rev-vdW-DF2": [8.5, 9.6, 10.2], "optB88-vdW": [9.5, 10.3, 10.9], "spread": [2.8, 2.1, 1.8]}}, "log10_rate_per_site_per_second_if_it_were_the_only_reaction": {"r²SCAN+rVV10": [4.2, 3.8, 3.2], "rev-vdW-DF2": [4.2, 3.9, 2.6], "optB88-vdW": [4.2, 4.0, 3.0], "spread": [0.0, 0.2, 0.6]}}, {"equation": "MoO₂Cl₂ → its products* (Mo–O parted)", "note": "No barrier was found on the path to its product, so its rate is an upper limit.", "vibrations": "estimated", "log10_chance_that_a_colliding_molecule_reacts_before_it_leaves": {"r²SCAN+rVV10": [0.0, 0.0, -0.5], "rev-vdW-DF2": [0.0, -0.2, -3.1], "optB88-vdW": [0.0, -0.1, -2.8], "spread": [0.0, 0.2, 2.6]}, "log10_rate_per_site_per_second_if_it_were_the_only_reaction": {"r²SCAN+rVV10": [4.2, 4.2, 3.6], "rev-vdW-DF2": [4.2, 4.0, 1.0], "optB88-vdW": [4.2, 4.1, 1.4], "spread": [0.0, 0.2, 2.6]}}]}}, "run_times": ["annealing of the layer with the learned potential PET-MAD and D3(BJ), 2 runs (123 to 130 atoms): 388 to 445 s each on 16 vCPUs (AMD EPYC).", "search for the precursor's poses on the layer with the learned potential PET-MAD and D3(BJ), 2 runs (128 to 135 atoms): 912 to 1,223 s each on 16 vCPUs (AMD EPYC).", "search for the precursor's reaction in the layer with the learned potential PET-MAD and D3(BJ), 4 runs (128 to 135 atoms): 2,465 to 3,414 s each on 16 vCPUs (AMD EPYC).", "r²SCAN+rVV10 relaxation of a molecule in the DFT code, with the learned potential PET-MAD choosing the steps, 2 runs (5 atoms): 22 to 138 s each on 8 vCPUs (AMD EPYC).", "r²SCAN+rVV10 single point of a molecule in the DFT code, with a search for lower electronic states, 2 runs (5 atoms): 33 to 58 s each on 8 vCPUs (AMD EPYC).", "r²SCAN+rVV10 relaxation, with the learned potential PET-MAD choosing the steps, 19 runs (123 to 135 atoms): 78 to 1,543 s each on 16 vCPUs (AMD EPYC).", "anneals by molecular dynamics, and relaxations with a learned potential, and not DFT, 7 runs (128 to 135 atoms): 145 to 188 s each on one shared H100.", "r²SCAN+rVV10 single point, with a search for lower electronic states, 15 runs (123 to 135 atoms): 1,200 to 2,554 s each on 16 vCPUs (AMD EPYC, Intel Xeon).", "r²SCAN+rVV10 search for a saddle in the DFT code, with the learned potential PET-MAD choosing the steps, 5 runs (128 to 135 atoms): 829 to 3,195 s each on 16 vCPUs (AMD EPYC, Intel Xeon).", "r²SCAN+rVV10 search for a saddle in the DFT code, with the learned potential PET-MAD choosing the steps, 2 runs (128 to 135 atoms): 1,661 to 4,278 s each on 32 vCPUs (AMD EPYC, Intel Xeon).", "r²SCAN+rVV10 single point, with a search for lower electronic states, 3 runs (128 to 135 atoms): 573 to 604 s each on 32 vCPUs (AMD EPYC).", "r²SCAN+rVV10 relaxation, with the learned potential PET-MAD choosing the steps (135 atoms): 725 s on 32 vCPUs (AMD EPYC).", "rev-vdW-DF2 single point, with a search for lower electronic states, 12 runs (123 to 135 atoms): 609 to 1,436 s each on 16 vCPUs (AMD EPYC, Intel Xeon).", "optB88-vdW single point, with a search for lower electronic states, 12 runs (123 to 135 atoms): 683 to 1,013 s each on 16 vCPUs (AMD EPYC).", "rev-vdW-DF2 single point of a molecule in the DFT code, with a search for lower electronic states, 2 runs (5 atoms): 16 to 22 s each on 8 vCPUs (AMD EPYC).", "optB88-vdW single point of a molecule in the DFT code, with a search for lower electronic states, 2 runs (5 atoms): 15 to 27 s each on 8 vCPUs (AMD EPYC).", "rev-vdW-DF2 single point, with a search for lower electronic states, 3 runs (128 to 135 atoms): 258 to 466 s each on 32 vCPUs (AMD EPYC).", "optB88-vdW single point, with a search for lower electronic states, 3 runs (128 to 135 atoms): 376 to 466 s each on 32 vCPUs (AMD EPYC, Intel Xeon)."]}